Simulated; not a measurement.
{"formula": "Sc2O3", "space_group": "Ia-3", "property": "the elastic constants, and the bulk, shear and Young's moduli", "method": {"name": "small strains, starting from the crystal as relaxed in PBE+D3", "program": "our DFT code", "run_in": "PBE+D3", "as_run": ["Our DFT code strained the relaxed crystal, in PBE+D3."], "in_general": "The cell is strained slightly along each independent direction, its atoms are relaxed, and the elastic constants are read from the stresses, in the ground state's own method and magnetic order. The moduli are Hill's means for a dense polycrystal at 0 K. They say how a perfect crystal gives at first, and nothing of when it yields or breaks. Our DFT code, VASP or ABINIT gives the forces and stresses, and our own scripts fit the constants to them. Outside our DFT code they also relax the atoms, and they correct VASP's stress for its cutoff."}, "notes": ["Our DFT code strained the relaxed crystal, in PBE+D3."], "values": {"bulk_modulus_in_GPa": 174, "shear_modulus_in_GPa": 81, "Young's_modulus_in_GPa": 211}, "structure": {"cell": {"a": 9.828}, "sites": [["Sc", "8a", 0, 0, 0], ["Sc", "24d", 0.2861, 0, 0.25], ["O", "48e", 0.0953, 0.1419, 0.631]], "relaxed_in": "PBE+D3", "starting_structure": "a measured one from the Crystallography Open Database"}, "notes_on_the_results": {"notes": ["Elastic constants in GPa (atoms relaxed under strains of about 1%): C₁₁ = 273, C₁₂ = 125, C₄₄ = 86.9.", "A polycrystal, by Hill's mean: bulk modulus 174 GPa, shear modulus 81.4 GPa, Young's modulus 211 GPa, Poisson's ratio 0.30."]}, "run_times": {"this_calculation": ["Our DFT code, PBE+D3 relaxation in a fixed cell for the elastic constants, 3 runs (40 atoms, 4×4×4 k-mesh, 4 steps): 13 to 36 s each on 16 vCPUs (AMD EPYC), summing to 81 s."]}}